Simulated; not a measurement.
{"formula": "NiIrGaAl", "space_group": "P4mm", "property": "electric field gradients and quadrupole couplings", "method": {"name": "r²SCAN", "program": "our DFT code", "known_error": "These runs use's own PAW data, which differ from the ground state's."}, "notes": ["The gradients are for atoms at rest. Vzz is the tensor's principal value of largest size. A coupling is the size of eQVzz/h, for the isotope's tabulated quadrupole moment Q (Stone, IAEA, INDC(NDS)-0833, 2021).", "Spin–orbit coupling is left out, which can move the gradients at and beside Ir. In our tests it moved some heavy elements' by next to nothing, and Bi's in Bi₂Se₃ by over half."], "caution": "Some of these results are doubtful; see the notes after them.", "values": {"sites": {"Ni": {"Vzz_1e21_V_per_m2": -1.87, "asymmetry": 0.0, "isotope": "61Ni", "quadrupole_coupling_size_MHz": 7.32, "highest_NQR_line_MHz": 3.66}, "Ir": {"Vzz_1e21_V_per_m2": 2.16, "asymmetry": 0.0, "Vzz_axis": "along c", "isotope": "191Ir", "quadrupole_coupling_size_MHz": 42.6, "highest_NQR_line_MHz": 21.3}, "Ga": {"Vzz_1e21_V_per_m2": -1.97, "asymmetry": 0.0, "isotope": "69Ga", "quadrupole_coupling_size_MHz": 8.14, "highest_NQR_line_MHz": 4.07}, "Al": {"Vzz_1e21_V_per_m2": 0.05, "asymmetry": 0.0, "isotope": "27Al", "quadrupole_coupling_size_MHz": 0.173, "highest_NQR_line_MHz": 0.052}}}, "structure": {"cell": {"a": 2.942, "c": 5.898}, "sites": [["Ni", "1a", 0, 0, 0], ["Ir", "1a", 0, 0, 0.4962], ["Ga", "1b", 0.5, 0.5, 0.7695], ["Al", "1b", 0.5, 0.5, 0.2389]], "relaxed_in": "r²SCAN", "starting_structure": "a calculated one from the Alexandria database"}, "ground_state": {"method": "r²SCAN", "program": "our DFT code", "energy_above_hull_meV_per_atom": 101, "magnetic_order": "none"}, "notes_on_the_results": {"notes": ["By Löwdin's projections in our DFT code, Ir's d orbitals hold 8.17 electrons, and dxy + dx²−y² − (dxz + dyz)/2 − dz² is −0.07, with z along the axis of Vzz. These counts move charge from anions to cations, so they compare only between sites with like neighbours, and to about 0.03 electron. A positive imbalance makes Vzz more positive, but uneven p orbitals, which aren't counted, often outweigh it.", "The gradient at Ir is less sure than the known error says.", "The gradient at Ni is less sure than the known error says. In our repeats of gradients over 0.3 × 10²¹ V/m² that passed our other checks, our DFT code's and VASP's sizes differed by over a quarter at 17 of 48 sites of Ni, against 4% of the sites of most other elements.", "At Ni, Ga and Al, a coarser mesh of k-points may change the gradient by up to a quarter, or by 0.04 × 10²¹ V/m² where it is small."]}, "run_times": {"this_property": ["Our DFT code, r²SCAN single point with electric field gradients (4 atoms, 18,772 k-points): 3.4 min on 4 vCPUs (Intel Xeon).", "Our DFT code, r²SCAN single point with electric field gradients on a coarser k-mesh as a check (4 atoms, 7,744 k-points): 26 s on 4 vCPUs (Intel Xeon).", "Our DFT code, r²SCAN single point (4 atoms, 4,046 k-points): 52 s on 4 vCPUs (Intel Xeon).", "Together these used 19 vCPU-minutes."]}}